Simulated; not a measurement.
{"formula": "Na2HoTmS4", "space_group": "P2/m", "property": "relaxed structure and formation energy", "method": {"name": "r²SCAN", "program": "our DFT code", "known_error": "On compounds of trivalent lanthanides with 4f in the core in our tests, it missed measured volumes by 1.5% and five formation enthalpies by 0.1 eV per atom on average. Its competing phases and elements may have used any of our builds. Put on one zero, their energies agreed within 0.13 meV per atom in nine of ten, but about one magnetic run in fifty ended in another state."}, "notes": ["A learned potential took the relaxation's first steps, and DFT finished it. No distortion of lower symmetry was looked for, except any that an order of spins or orbitals brings, so the crystal may be unstable against one.", "The hull is built from a list of measured and predicted phases of these elements, in the same method. Most of those were relaxed by a learned potential and then loosely by DFT, which in a few left the potential's cell as it was.", "A label such as Na1 counts that element's sites, in the structure's order.", "The formation energy is relative to bcc Na, hcp Ho (taken without spin, though weak 5d moments would lower that metal by about 20 meV per atom in r²SCAN with 4f frozen), hcp Tm (taken without spin, though weak 5d moments would lower that metal by about 25 meV per atom in r²SCAN with 4f frozen) and orthorhombic S₈.", "Our list of phases has no other structure of this formula, so none was compared.", "Ho and Tm are calculated as trivalent, with their 4f electrons held in the core, so those moments and levels are left out. Their PAW files are pslibrary's, regenerated with an added f projector that was set by agreement with VASP.", "Holding 4f in the core leaves false steps in formation energy from one lanthanide to the next. The energy above the hull mostly cancels these steps. A frozen 4f shell overstates the lanthanides' contraction. In our r²SCAN tests against measured cells, insulators' volumes were typically 2% too large with Pr or Nd and 1 to 2% too small with Dy to Tm, against 0.5% too large with Y, La or Lu. Tm's empty 4f level may really lie below the conduction band, and narrow the gap.", "The gap in r²SCAN is usually too narrow, unless a real 4f level lies inside it."], "structure": {"cell": {"a": 6.809, "b": 3.931, "c": 6.986, "beta": 108.96}, "sites": [["Na", "1a", 0, 0, 0], ["Na", "1e", 0.5, 0.5, 0], ["Ho", "1f", 0, 0.5, 0.5], ["Tm", "1g", 0.5, 0, 0.5], ["S", "2m", 0.2443, 0, 0.7268], ["S", "2n", 0.2601, 0.5, 0.2742]], "relaxed_in": "r²SCAN", "before_relaxation": {"source": "a calculated one from the Alexandria database", "space_group": "P2/m", "cell": {"a": 6.837, "b": 3.949, "c": 7.055, "beta": 108.84}, "sites": [["Na", "1a", 0, 0, 0], ["Na", "1e", 0.5, 0.5, 0], ["Ho", "1f", 0, 0.5, 0.5], ["Tm", "1g", 0.5, 0, 0.5], ["S", "2m", 0.2436, 0, 0.7253], ["S", "2n", 0.2605, 0.5, 0.2756]]}}, "values": {"formation_energy_eV_per_atom": -2.154, "energy_above_hull_meV_per_atom": 0, "band_gap_eV": 2.71, "gap_is_direct": true, "least_direct_gap_eV": 2.71, "density_g_per_cm3": 4.77, "volume_Å3_per_atom": 22.1, "magnetic_order_without_4f_moments": "none", "dimensions_of_bonding": 3, "is_polar": false, "nearest_neighbours_Å": {"Tm–S": 2.71, "Ho–S": 2.73, "Na–S": 2.89}, "neighbours": {"Na1": "6 S at 2.91 Å [NaS₆ octahedron, angles 85 to 95°]", "Na2": "6 S at 2.89 Å [NaS₆ octahedron, angles 85 to 95°]", "Ho": "6 S at 2.73 Å [HoS₆ octahedron]", "Tm": "6 S at 2.71 Å [TmS₆ octahedron]", "S1": "1 Tm at 2.71 Å, 2 Ho at 2.73 Å and 3 Na (2 at 2.89 and 1 at 2.91 Å)", "S2": "2 Tm at 2.71 Å, 1 Ho at 2.73 Å and 3 Na (1 at 2.89 and 2 at 2.91 Å)"}, "shortest_distances_of_other_pairs_Å": {"Na–Na": 3.93, "Ho–Ho": 3.93, "Tm–Tm": 3.93, "Ho–Tm": 3.93}, "lowest_mixture_of_other_formulas": [{"formula": "NaHoS2", "space_group": "R-3m", "share_of_atoms": 0.5, "formation_energy_eV_per_atom": -2.152, "structure_is_from": "the Materials Project"}, {"formula": "NaTmS2", "space_group": "R-3m", "share_of_atoms": 0.5, "formation_energy_eV_per_atom": -2.156, "structure_is_from": "the Materials Project"}], "energy_above_that_mixture_meV_per_atom": 0}, "notes_on_the_results": {"notes": ["Through its 6 S, Na1 shares edges with 6 Na, 4 Ho and 2 Tm, and corners with 6 Tm. Through its 6 S, Na2 shares edges with 6 Na, 2 Ho and 4 Tm, and corners with 6 Ho. Through its 6 S, Ho shares edges with 6 Na, 2 Ho and 4 Tm, and corners with 6 Na. Through its 6 S, Tm shares edges with 6 Na, 4 Ho and 2 Tm, and corners with 6 Na.", "No moments survive from a start with parallel spins.", "The band gap is direct, at Γ. The conduction bands are as low at the zone-boundary point k = (0.5, 0.5, −0.5), to within 0.01 eV. Here k is in the reciprocal axes of the conventional cell."]}, "run_times": {"relaxation_and_ground_state": ["The learned potential PET-OMat, first guess at the structure, which DFT may not use (8 atoms): 7 s on 4 vCPUs (AMD EPYC).", "Our DFT code, r²SCAN single point, 2 runs (8 atoms): 15 s (54 k-points, spin-polarised) and 20 s (240 k-points) on 4 vCPUs (Intel Xeon).", "Our DFT code, r²SCAN relaxation (8 atoms, 54 k-points, 5 steps): 15 s on 4 vCPUs (Intel Xeon).", "Our DFT code, r²SCAN single point with band energies, 2 runs (8 atoms, 54 k-points): 11 s (bands at 18 k-points) and 22 s (bands at 127 k-points) on 4 vCPUs (Intel Xeon).", "Together these used 6.0 vCPU-minutes."]}}